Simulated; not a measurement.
{"formula": "ScPd", "space_group": "Pm-3m", "property": "phonon spectrum", "method": {"name": "harmonic phonons by finite displacements in r²SCAN", "program": "The DFT code for the forces and phonopy 4.13 for the interpolation, with our own scripts for the force constants and sums", "known_error": "In our tests on crystals that r²SCAN makes metals without moments, the entropy at 298 K was typically 2% from the measured one and at worst 13% too low (13 crystals), the highest optical frequency at Γ, without any longitudinal shift, typically 4% and at worst 14% (14), and the zone's boundary wasn't tested."}, "notes": ["The force constants are from frozen waves at 10 distinct wavevectors, on a superlattice that is at least 13 Å across.", "The electrons are smeared by 0.15 eV, which weakens any anomaly that comes from the Fermi surface.", "The sums over the modes are given whether or not the crystal survives to each temperature, and leave out anharmonicity, thermal expansion and the electrons' part.", "The k-points can move a metal's low modes far: in our tests a denser mesh raised one by half in one metal, and made a large imaginary one real in another.", "An instability that the Fermi surface causes between the calculated wavevectors could be missed, as could a weak one to a uniform strain.", "The Debye temperature is that of a Debye spectrum with the same mean frequency, and can lie far from the usual one, which rests on the sound waves.", "The dispersion's lines are in the reciprocal axes of the conventional cell, and run from Γ up to the wave that doubles the primitive cell. A point with * is interpolated, which is least sure for the lowest branches, and can make a real mode imaginary."], "caution": "The crystal's structure or ground state is in some doubt; see the notes after the results.", "values": {"has_imaginary_modes": false, "highest_frequency_cm-1": 273, "optical_frequencies_at_gamma_cm-1": [161, 161, 161], "frequencies_at_zone_boundary_cm-1": {"M": [57, 57, 74, 133, 230, 230], "R": [75, 75, 75, 244, 244, 244], "X": [89, 89, 111, 134, 134, 273]}, "dispersion_cm-1": {"(ζ, 0, 0)": {"ζ = 0": [0, 0, 0, 161, 161, 161], "ζ = 1/8*": [32, 32, 51, 158, 158, 177], "ζ = 1/4": [60, 60, 81, 150, 150, 218], "ζ = 3/8*": [80, 80, 102, 140, 140, 258], "ζ = 1/2": [89, 89, 111, 134, 134, 273]}, "(ζ, ζ, 0)": {"ζ = 0": [0, 0, 0, 161, 161, 161], "ζ = 1/8*": [25, 45, 75, 156, 170, 176], "ζ = 1/4": [44, 75, 93, 142, 194, 212], "ζ = 3/8*": [52, 73, 79, 133, 218, 228], "ζ = 1/2": [57, 57, 74, 133, 230, 230]}, "(ζ, ζ, ζ)": {"ζ = 0": [0, 0, 0, 161, 161, 161], "ζ = 1/8*": [41, 41, 88, 168, 168, 176], "ζ = 1/4": [64, 64, 85, 193, 193, 204], "ζ = 3/8*": [71, 71, 71, 225, 227, 227], "ζ = 1/2": [75, 75, 75, 244, 244, 244]}}, "density_of_states": {"bin_width_cm-1": 20, "percent_of_modes": [0, 1, 8, 29, 11, 0, 3, 9, 8, 7, 7, 12, 4, 1]}, "mean_frequency_cm-1": 133, "mean_frequency_by_element_cm-1": {"Sc": 188, "Pd": 78}, "debye_temperature_of_the_mean_frequency_K": 255, "widest_gap_cm-1": 21, "branch_groups": [{"branches": 3, "range_cm-1": [0, 111], "kinetic_energy_percent": {"Pd": 94}}, {"branches": 3, "range_cm-1": [132, 273], "kinetic_energy_percent": {"Sc": 94}}], "zero_point_energy_meV_per_atom": 24.7, "vibrational_free_energy_meV_per_atom": {"50 K": 24, "100 K": 18, "200 K": -7, "298 K": -44, "600 K": -199, "1000 K": -464}, "vibrational_entropy_J_per_K_mol_atoms": {"50 K": 6.3, "100 K": 16.3, "200 K": 30.8, "298 K": 40.1, "600 K": 57.2, "1000 K": 69.8}, "isochoric_heat_capacity_J_per_K_mol_atoms": {"50 K": 10.6, "100 K": 18.2, "200 K": 22.8, "298 K": 23.9, "600 K": 24.7, "1000 K": 24.8}, "isochoric_specific_heat_at_298_K_J_per_g_K": 0.316, "mean_on_site_force_constant_N_per_m": {"Sc": 100, "Pd": 43}, "rms_displacement_along_one_axis_at_298_K_Å": {"Sc": 0.091, "Pd": 0.122}, "rms_displacement_along_one_axis_at_0_K_Å": {"Sc": 0.048, "Pd": 0.047}}, "measured": ["Measured: Debye temperature 310 K (CsCl type, calorimetric, extrapolated to 0 K)."], "structure": {"cell": {"a": 3.294}, "sites": [["Sc", "1a", 0, 0, 0], ["Pd", "1b", 0.5, 0.5, 0.5]], "relaxed_in": "r²SCAN", "starting_structure": "a measured one from the Crystallography Open Database"}, "ground_state": {"method": "r²SCAN", "program": "dft", "energy_above_hull_meV_per_atom": 0, "magnetic_order": "none"}, "notes_on_the_results": {"notes": ["The zone's boundary is listed only where a wave doubles the cell. The softest mode there has 94% of its kinetic energy on Pd. Pd moves furthest.", "The remaining notes are on the crystal's structure and ground state.", "Learned potentials relaxed some other structures of this formula and put them higher, and DFT didn't calculate them, so one may still be lower."]}, "run_times": {"this_property": ["r²SCAN single point (2 atoms, 6,912 k-points): 11 s on 4 vCPUs (AMD EPYC).", "r²SCAN single point, 11 runs: from 17 s (4 atoms, 3,456 k-points) to 90 s (8 atoms, 1,728 k-points) on 16 vCPUs (AMD EPYC), summing to 8.8 min.", "phonopy, phonon spectrum and thermal properties from given force constants (2 atoms): 2 s on 4 vCPUs (AMD EPYC).", "phonopy, phonon density of states from given force constants (2 atoms): 3 s on 4 vCPUs (AMD EPYC).", "phonopy, phonon dispersion from given force constants (2 atoms): 2 s on 4 vCPUs (AMD EPYC).", "Together these used 2.4 vCPU-hours."]}}